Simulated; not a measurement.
{"formula": "Hf2Nb2Zn", "space_group": "I4/mmm", "property": "relaxed structure and formation energy", "method": {"name": "r²SCAN", "program": "dft", "known_error": "On alloys and other crystals with few anions or none in our tests, it missed measured formation enthalpies by 0.05 eV per atom and volumes by 1.5% on average. Its competing phases and elements may have used any of our builds. Put on one zero, their energies agreed within 0.13 meV per atom in nine of ten, but about one magnetic run in fifty ended in another state."}, "notes": ["A learned potential took the relaxation's first steps, and DFT finished it. No distortion of lower symmetry was looked for, except any that an order of spins or orbitals brings, so the crystal may be unstable against one.", "The values with spin–orbit coupling rest on a further run, with no atom moved. All the others leave it out.", "The hull is built from a list of measured and predicted phases of these elements, in the same method. Most of those were relaxed by a learned potential and then loosely by DFT, which in a few left the potential's cell as it was.", "In our tests the cohesive energies of 22 transition metals missed by 0.4 eV per atom on average, and a compound carries its elements' errors in proportion.", "The states at the Fermi level are averaged over about 0.1 eV.", "The formation energy is relative to hcp Hf, bcc Nb and hcp Zn.", "Our list of phases has no other structure of this formula, so none was compared."], "structure": {"cell": {"a": 3.358, "c": 16.661}, "sites": [["Hf", "4e", 0, 0, 0.4005], ["Nb", "4e", 0, 0, 0.2055], ["Zn", "2a", 0, 0, 0]], "relaxed_in": "r²SCAN", "before_relaxation": {"source": "a calculated one from the Alexandria database", "space_group": "I4/mmm", "cell": {"a": 3.377, "c": 16.708}, "sites": [["Hf", "4e", 0, 0, 0.4003], ["Nb", "4e", 0, 0, 0.2047], ["Zn", "2a", 0, 0, 0]]}}, "values": {"formation_energy_eV_per_atom": -0.111, "energy_above_hull_meV_per_atom": 10, "cohesive_energy_eV_per_atom": 5.52, "band_gap_eV": 0.0, "states_at_fermi_level_per_eV_per_atom": 1.04, "unenhanced_sommerfeld_coefficient_mJ_per_K2_per_mol_of_atoms": 2.46, "density_g_per_cm3": 10.75, "volume_Å3_per_atom": 18.78, "magnetic_order": "none", "formation_energy_with_spin_orbit_eV_per_atom": -0.113, "band_gap_with_spin_orbit_eV": 0.0, "states_at_fermi_level_with_spin_orbit_per_eV_per_atom": 1.06, "dimensions_of_bonding": 3, "is_polar": false, "nearest_neighbours_Å": {"Nb–Nb": 2.8, "Hf–Zn": 2.9}, "neighbours": {"Hf": "4 Zn at 2.90 Å, 5 Nb (4 at 2.96 and 1 at 3.25 Å) and 5 Hf (1 at 3.31 and 4 at 3.36 Å)", "Nb": "8 Nb (4 at 2.80 and 4 at 3.36 Å), 5 Hf (4 at 2.96 and 1 at 3.25 Å) and 1 Zn at 3.42 Å", "Zn": "8 Hf at 2.90 Å, 4 Zn at 3.36 Å and 2 Nb at 3.42 Å"}, "lowest_mixture_of_other_formulas": [{"formula": "Hf2Zn", "space_group": "I4/mmm", "share_of_atoms": 0.6, "formation_energy_eV_per_atom": -0.202, "structure_is_from": "the Materials Project"}, {"formula": "Nb", "share_of_atoms": 0.4}], "energy_above_that_mixture_meV_per_atom": 10}, "notes_on_the_results": {"notes": ["The relaxed crystal is itself among the listed phases, one from Alexandria.", "No lower state came from starting with parallel or opposed spins."]}, "run_times": {"relaxation_and_ground_state": ["The learned potential PET-MAD, first guess at the structure, which DFT may not use (5 atoms): 13 s on 4 vCPUs (Intel Xeon).", "r²SCAN single point, 16 runs: from 8 s (5 atoms, 100 k-points, spin-polarised) to 38 s (10 atoms, 256 k-points, spin-polarised, light settings) on 4 vCPUs (AMD EPYC), summing to 4.2 min.", "r²SCAN single point (10 atoms, 288 k-points, spin-polarised, light settings): 15 s on 16 vCPUs (AMD EPYC).", "r²SCAN relaxation (5 atoms, 512 k-points, 6 steps): 19 s on 4 vCPUs (AMD EPYC).", "r²SCAN relaxation (5 atoms, 1,125 k-points, 5 steps): 9 s on 16 vCPUs (AMD EPYC).", "r²SCAN single point with band energies (5 atoms, 576 k-points, bands at 218 k-points): 12 s on 4 vCPUs (AMD EPYC).", "r²SCAN single point with density of states (5 atoms, 243 k-points, 1,944-point k-mesh for the density of states): 11 s on 4 vCPUs (AMD EPYC).", "r²SCAN+SOC single point with density of states (5 atoms, 243 k-points, 1,944-point k-mesh for the density of states): 13 s on 16 vCPUs (AMD EPYC).", "Together these used 31 vCPU-minutes."]}}